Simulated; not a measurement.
{"formula": "FeInCr2O8", "space_group": "C2/m", "property": "band gap", "method": {"name": "HSE06, without phonons or spin–orbit coupling", "program": "dft", "known_error": "In our tests on 44 magnetic insulators of 3d metals, HSE06 missed the measured gap, mostly an edge of absorption, by 0.7 eV on average, and was usually too wide."}, "notes": ["The least direct gap is taken within one spin.", "HSE06 can hold up moments and open a false gap in a compound that is really a metal, as many with one d electron or a mixed valence are.", "HSE06 with spin–orbit coupling isn't set up here for magnets.", "Spin–orbit coupling, which is left out, may change this gap.", "Coordinates of k are in the reciprocal axes of the conventional cell.", "The remaining notes are on the crystal's structure and ground state.", "r²SCAN+U can choose the wrong magnetic order, or give one to a crystal that really has none."], "caution": "The crystal's structure or ground state is in some doubt; see the notes after the results.", "structure": {"cell": {"a": 8.377, "b": 5.595, "c": 6.502, "beta": 90.92}, "sites": [["Fe", "2a", 0, 0, 0], ["In", "2c", 0, 0, 0.5], ["Cr", "4i", 0.358, 0, 0.2459], ["O", "4i", 0.2293, 0, 0.0508], ["O", "4i", 0.2519, 0, 0.4576], ["O", "8j", 0.0271, 0.2423, 0.7618]], "relaxed_in": "r²SCAN+U (U = 2.5 eV on Fe and 1 eV on Cr)", "starting_structure": "a calculated one from the Open Quantum Materials Database"}, "values": {"band_gap_eV": 1.05, "gap_type": "indirect", "valence_top_at": "Γ", "conduction_bottom_at": "zone-boundary point k = (0, 0, 0.5)", "least_direct_gap_eV": 1.09, "least_direct_gap_at": "Γ", "band_gap_with_spin_orbit_eV": null, "sizes_of_the_largest_moments_within_atomic_spheres_μB": {"Fe": 3.96, "Cr": 0.7}}, "ground_state": {"method": "r²SCAN+U", "program": "dft", "energy_above_hull_meV_per_atom": 88, "band_gap_eV": 0.06, "magnetic_order": "ferrimagnetic", "kind_of_order_is_decided_in_this_method": false}, "notes_on_the_results": {"notes": ["Both edges belong to the minority spin.", "The remaining notes are on the crystal's structure and ground state.", "The magnetic order is undecided, since the lowest states are too close to rank with confidence.", "In its magnetic order, a distortion shifts atoms by up to 0.01 Å, which is averaged out in the structure that is given."]}, "run_times": {"this_property": ["HSE06 single point with band energies, 2 runs (12 atoms, 48 k-points, spin-polarised): 48 s (bands at 10 k-points) and 69 s (bands at 5 k-points) on 16 vCPUs (AMD EPYC)."]}}